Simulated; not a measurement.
{"material": "amorphous SiO₂/largely crystalline HfO₂ with an oxide layer of 75% V and 25% Mg", "family": "dipole layers between amorphous silica and largely crystalline hafnia", "design": {"dopant": "Mg", "codopant": "V", "share": 75}, "added_cations_1e14_per_cm2": {"Mg": 1.81, "V": 5.44}, "method": "Learned potentials made this structure. NEP89 quenched the two films, and PET-MAD relaxed them, and then, with every mass set to 25 u, melted the middle of the stack at 5000 K, held it at 3200 K for 4.5 ps, cooled it to 1400 K in 9 ps and then to 100 K, and relaxed it. r²SCAN at 500 eV (PAW, Γ point, dipole correction) then relaxed it for up to 12 steps, towards 0.12 eV/Å. Atoms tagged 0 stayed where the potentials put them, and those tagged 2 moved as one body. The undoped stacks' and crystalline oxides' values were calculated beforehand in the DFT code, with the same PAW files. A threshold shift is the vacuum step of a blank, which is the same stack with a layer of HfO₂, less this stack's.", "check_against_measurements": "This method missed its check: for six elements, differences between mean shifts were 0.32 V off, where 0.25 was allowed and predicting no change gives 0.44. That supports a large change's direction, and not its size. The other quantities are unchecked. No measured shift was compared for V.", "limits": "There is no silicon channel, gate metal or fixed charge, and the layer was put at the interface by hand. The potentials have no explicit long-range electrostatics. PET-MAD's energies favour large dipoles more than r²SCAN's do, so it probably exaggerates differences between layers. The slab's free faces can set its gap. The melt's height is fixed by an assumed volume for each oxide, which the added thickness mostly repeats.", "note": "This is one small glass. Its step scatters from glass to glass by 0.6 to 1.2 V, depending on the layer, so only the mean of many is a prediction. A state's shares are as the DFT code divides it among the atoms, and another division would give other shares.", "zero_of_the_shifts": "The blank only adds HfO₂ to HfO₂, which should shift nothing, yet its vacuum step lies 0.26 ± 0.05 V from that of the stack with no layer, for an unknown cause. So the zero of these shifts is unsure by about that much, and those from the blank were mostly more negative than the measured ones. This layer's mean shift is negative from the blank and positive from the stack with no layer, so the calculation doesn't show which way it moves a threshold.", "threshold_shift_of_all_cells_V": {"mean": -0.154, "standard_error": 0.07, "cells": 122, "mean_from_the_stack_with_no_layer": 0.121}, "left_out_of_the_mean_because": "the gap was under 0.2 eV", "r2SCAN": {"vacuum_step_hafnia_less_silica_eV": -2.599, "slab_gap_eV": 0.017, "highest_filled_state_shares": {"Si": 0.04, "O": 0.96, "Hf": 0.0, "V": 0.0, "Mg": 0.0}, "lowest_empty_state_shares": {"Si": 0.0, "O": 0.21, "Hf": 0.03, "V": 0.77, "Mg": 0.0}, "threshold_shift_V": 0.994, "largest_force_left_eV_per_angstrom": 0.101, "dopants": {"Mg": {"effective_coordination_number": 3.97, "oxygen_bond_angstrom": 2.008, "share_of_its_oxygens_on_Si": 0.44, "share_of_its_oxygens_on_Hf": 0.33}, "V": {"effective_coordination_number": 4.0, "oxygen_bond_angstrom": 1.737, "share_of_its_oxygens_on_Si": 0.26, "share_of_its_oxygens_on_Hf": 0.57}}, "Si_O_Si_bridges": 43, "oxygens_on_one_Si": 10, "O_O_bonds": 0}, "structure_from_the_learned_potentials": {"cell_angstrom": [10.5, 10.5, 30.0], "elements": "Si Si O O Si O O Si O Si Si Si O O O O Si Si O O O O Si O O O O O Si O Si O O O O O Si O Si O Si O O O O O O O O O Si O Si Si Si Si O Si O O O O O Si Si O O O O O O Si O Hf O Hf O O O O O O O O O Hf O Hf Hf O O O O O O Hf Hf O Hf Hf O O O O O O Hf Hf O Hf Hf Hf O O Hf O Hf O O Hf O Hf O O Hf Hf O Hf O O O O O O Hf O O O O Hf O Hf O O O O V V O O O O V V O Mg O Mg O O O O O O O V V O O", "tags": "0110000100011010001011010101101001010110101110000001011100011110110101012221211111212112122112121111211222211121222122222222121122211122112211111111111111111111111111111", "positions_angstrom": [[4.136, 7.156, 6.571], [7.207, 9.088, 12.906], [7.43, 2.882, 11.327], [8.192, 3.64, 8.889], [0.783, 10.255, 6.223], [3.46, 0.611, 9.255], [5.888, 6.121, 8.79], [2.685, 6.454, 11.052], [10.328, 5.417, 8.168], [1.398, 2.364, 6.716], [1.23, 7.497, 6.142], [6.382, 6.34, 13.737], [8.235, 8.848, 11.656], [1.045, 3.868, 6.292], [2.934, 2.349, 11.366], [9.166, 0.664, 9.088], [3.33, 0.616, 7.648], [4.938, 7.411, 9.186], [4.773, 6.469, 13.431], [4.761, 0.127, 7.108], [4.518, 0.3, 14.254], [7.211, 5.491, 12.634], [5.347, 4.935, 7.768], [3.297, 10.357, 11.798], [4.253, 4.158, 8.677], [7.119, 7.755, 13.845], [7.31, 9.97, 7.324], [1.46, 6.479, 10.01], [9.629, 8.065, 11.405], [4.71, 5.647, 6.452], [8.636, 3.445, 10.39], [0.608, 2.029, 8.098], [0.932, 1.259, 5.588], [1.149, 0.662, 10.335], [3.703, 7.352, 8.13], [5.026, 3.668, 12.436], [5.804, 9.42, 7.392], [5.579, 1.208, 12.084], [8.819, 5.396, 12.433], [8.168, 1.87, 6.942], [0.019, 1.454, 9.502], [9.794, 10.191, 6.819], [2.784, 8.654, 14.056], [7.589, 10.334, 13.784], [2.113, 7.038, 12.5], [0.265, 6.257, 5.699], [1.03, 7.616, 7.772], [5.348, 8.243, 6.324], [2.071, 10.156, 7.241], [5.714, 8.797, 8.896], [7.937, 3.423, 7.316], [9.983, 2.576, 10.529], [8.584, 0.428, 7.566], [2.72, 0.903, 10.665], [3.397, 3.63, 12.245], [1.302, 8.33, 13.199], [6.418, 3.913, 7.139], [10.377, 4.962, 6.606], [2.784, 7.264, 5.714], [4.079, 7.206, 10.586], [0.486, 8.858, 11.851], [9.072, 4.882, 10.949], [6.95, 2.592, 13.919], [0.256, 6.779, 8.936], [4.69, 10.457, 12.622], [5.64, 9.185, 12.372], [2.973, 2.084, 7.018], [9.666, 7.599, 9.83], [0.846, 8.879, 5.372], [9.596, 6.789, 12.462], [8.918, 4.305, 6.361], [6.247, 2.632, 12.373], [3.61, 0.378, 24.564], [10.23, 7.376, 23.101], [6.096, 2.127, 22.8], [8.832, 5.632, 20.533], [6.094, 5.626, 22.808], [7.352, 9.706, 18.711], [7.268, 7.008, 20.22], [4.185, 0.026, 17.12], [6.575, 4.312, 17.694], [8.346, 9.117, 16.218], [0.844, 9.125, 22.808], [2.358, 5.861, 14.96], [0.842, 5.627, 22.814], [0.743, 7.266, 19.319], [10.033, 3.903, 20.983], [2.317, 2.127, 24.192], [8.789, 2.345, 20.527], [8.858, 3.875, 24.569], [8.819, 2.132, 22.605], [10.03, 5.506, 18.915], [9.92, 0.658, 20.672], [3.572, 2.134, 22.608], [4.345, 7.287, 15.901], [10.229, 3.876, 23.098], [3.251, 2.063, 20.463], [3.99, 4.595, 16.433], [0.95, 3.976, 18.75], [5.994, 3.572, 19.36], [6.094, 9.126, 22.805], [7.239, 1.842, 19.207], [2.204, 3.9, 20.438], [3.57, 9.124, 22.612], [3.608, 3.876, 24.567], [8.816, 5.625, 22.612], [2.316, 5.625, 24.197], [3.279, 9.193, 20.515], [2.156, 0.362, 20.744], [0.662, 0.391, 19.125], [2.316, 9.125, 24.196], [5.625, 0.369, 18.522], [8.858, 0.379, 24.559], [8.857, 7.376, 24.571], [7.565, 9.125, 24.193], [10.109, 7.173, 20.955], [10.233, 0.377, 23.092], [6.417, 3.875, 24.618], [3.567, 5.625, 22.611], [7.567, 2.127, 24.189], [3.607, 7.375, 24.566], [4.982, 0.377, 23.094], [6.419, 0.378, 24.618], [1.167, 3.875, 24.624], [3.333, 5.608, 20.467], [7.565, 5.625, 24.196], [7.496, 4.044, 20.587], [8.54, 1.804, 17.256], [1.17, 0.377, 24.619], [1.167, 7.378, 24.628], [6.417, 7.377, 24.621], [1.385, 3.913, 16.671], [4.711, 0.363, 20.752], [1.776, 2.019, 18.864], [4.979, 3.876, 23.093], [8.819, 9.122, 22.61], [2.06, 5.772, 18.788], [2.293, 7.368, 20.74], [0.845, 2.128, 22.805], [4.98, 7.374, 23.095], [9.942, 0.393, 17.471], [5.62, 5.791, 16.801], [4.918, 5.852, 19.017], [4.682, 3.912, 20.922], [9.241, 1.572, 15.111], [4.598, 2.162, 18.907], [3.318, 0.596, 15.723], [8.572, 3.053, 14.585], [3.333, 2.252, 15.83], [1.739, 0.148, 15.751], [2.982, 4.924, 11.429], [9.679, 2.742, 18.689], [5.781, 7.378, 19.522], [2.664, 4.091, 15.533], [9.334, 4.243, 13.533], [10.217, 9.942, 15.566], [0.286, 8.547, 14.388], [6.416, 0.755, 14.914], [6.683, 7.316, 17.712], [1.644, 9.116, 18.996], [6.715, 1.072, 16.817], [8.409, 3.621, 16.122], [9.615, 8.086, 18.315], [2.737, 3.608, 13.76], [6.57, 5.57, 15.138], [3.474, 7.087, 14.476], [8.083, 8.523, 17.709], [4.858, 8.893, 19.078], [4.769, 7.343, 20.995]]}, "structure_after_r2SCAN": {"cell_angstrom": [10.5, 10.5, 30.0], "elements": "Si Si O O Si O O Si O Si Si Si O O O O Si Si O O O O Si O O O O O Si O Si O O O O O Si O Si O Si O O O O O O O O O Si O Si Si Si Si O Si O O O O O Si Si O O O O O O Si O Hf O Hf O O O O O O O O O Hf O Hf Hf O O O O O O Hf Hf O Hf Hf O O O O O O Hf Hf O Hf Hf Hf O O Hf O Hf O O Hf O Hf O O Hf Hf O Hf O O O O O O Hf O O O O Hf O Hf O O O O V V O O O O V V O Mg O Mg O O O O O O O V V O O", "tags": "0110000100011010001011010101101001010110101110000001011100011110110101012221211111212112122112121111211222211121222122222222121122211122112211111111111111111111111111111", "positions_angstrom": [[4.136, 7.156, 6.571], [7.29, 9.195, 12.788], [7.525, 3.014, 11.328], [8.192, 3.64, 8.889], [0.783, 10.255, 6.223], [3.46, 0.611, 9.255], [5.888, 6.121, 8.79], [2.699, 6.479, 11.015], [10.328, 5.417, 8.168], [1.398, 2.364, 6.716], [1.23, 7.497, 6.142], [6.5, 6.444, 13.54], [8.34, 8.959, 11.569], [1.045, 3.868, 6.292], [2.958, 2.385, 11.342], [9.166, 0.664, 9.088], [3.33, 0.616, 7.648], [4.938, 7.411, 9.186], [4.888, 6.569, 13.26], [4.761, 0.127, 7.108], [4.656, 0.39, 14.139], [7.308, 5.668, 12.376], [5.347, 4.935, 7.768], [3.354, 10.416, 11.771], [4.253, 4.158, 8.677], [7.204, 7.87, 13.738], [7.31, 9.97, 7.324], [1.448, 6.49, 10.014], [9.724, 8.167, 11.34], [4.71, 5.647, 6.452], [8.721, 3.511, 10.356], [0.608, 2.029, 8.098], [0.932, 1.259, 5.588], [1.159, 0.684, 10.341], [3.703, 7.352, 8.13], [5.075, 3.729, 12.388], [5.804, 9.42, 7.392], [5.648, 1.296, 11.937], [8.919, 5.514, 12.27], [8.168, 1.87, 6.942], [0.024, 1.455, 9.493], [9.794, 10.191, 6.819], [2.913, 8.746, 13.913], [7.647, 10.467, 13.627], [2.155, 7.056, 12.467], [0.265, 6.257, 5.699], [1.03, 7.616, 7.772], [5.348, 8.243, 6.324], [2.071, 10.156, 7.241], [5.714, 8.797, 8.896], [7.937, 3.423, 7.316], [10.021, 2.588, 10.523], [8.584, 0.428, 7.566], [2.728, 0.938, 10.648], [3.449, 3.682, 12.174], [1.404, 8.386, 13.125], [6.418, 3.913, 7.139], [10.377, 4.962, 6.606], [2.784, 7.264, 5.714], [4.08, 7.255, 10.579], [0.596, 8.937, 11.783], [9.223, 4.967, 10.81], [7.019, 2.67, 13.845], [0.256, 6.779, 8.936], [4.79, 10.538, 12.504], [5.729, 9.266, 12.232], [2.973, 2.084, 7.018], [9.694, 7.669, 9.784], [0.846, 8.879, 5.372], [9.705, 6.891, 12.39], [8.918, 4.305, 6.361], [6.307, 2.708, 12.306], [3.945, 0.602, 24.294], [10.564, 7.6, 22.831], [6.431, 2.35, 22.531], [9.132, 5.867, 20.267], [6.428, 5.85, 22.538], [7.609, 9.836, 18.525], [7.6, 7.21, 19.956], [4.405, 0.22, 16.974], [6.878, 4.461, 17.462], [8.546, 9.385, 16.003], [1.179, 9.348, 22.538], [2.561, 6.007, 14.885], [1.177, 5.851, 22.544], [1.048, 7.476, 19.035], [10.393, 4.115, 20.687], [2.652, 2.351, 23.923], [9.104, 2.554, 20.27], [9.193, 4.099, 24.299], [9.154, 2.356, 22.335], [10.293, 5.735, 18.645], [10.265, 0.882, 20.44], [3.907, 2.357, 22.339], [4.596, 7.436, 15.728], [10.564, 4.1, 22.828], [3.55, 2.285, 20.21], [4.219, 4.729, 16.298], [1.197, 4.187, 18.629], [6.306, 3.759, 19.136], [6.429, 9.349, 22.535], [7.525, 2.004, 19.033], [2.536, 4.114, 20.235], [3.905, 9.348, 22.342], [3.942, 4.1, 24.297], [9.151, 5.849, 22.342], [2.65, 5.849, 23.927], [3.592, 9.364, 20.252], [2.502, 0.557, 20.481], [0.988, 0.586, 18.889], [2.65, 9.348, 23.926], [5.897, 0.544, 18.368], [9.193, 0.603, 24.289], [9.192, 7.6, 24.301], [7.9, 9.348, 23.923], [10.429, 7.394, 20.683], [10.568, 0.6, 22.822], [6.752, 4.099, 24.348], [3.902, 5.849, 22.341], [7.901, 2.351, 23.919], [3.942, 7.599, 24.296], [5.317, 0.601, 22.824], [6.754, 0.602, 24.348], [1.502, 4.098, 24.354], [3.659, 5.838, 20.209], [7.899, 5.849, 23.926], [7.835, 4.254, 20.33], [8.788, 1.967, 17.058], [1.504, 0.601, 24.349], [1.502, 7.602, 24.358], [6.751, 7.6, 24.351], [1.576, 4.062, 16.524], [5.054, 0.567, 20.497], [2.05, 2.244, 18.655], [5.314, 4.1, 22.823], [9.154, 9.346, 22.34], [2.343, 5.953, 18.559], [2.585, 7.575, 20.482], [1.18, 2.352, 22.535], [5.314, 7.598, 22.825], [10.196, 0.572, 17.297], [5.876, 5.915, 16.59], [5.216, 6.031, 18.768], [5.004, 4.124, 20.685], [9.425, 1.674, 14.904], [4.892, 2.371, 18.674], [3.503, 0.739, 15.598], [8.697, 3.132, 14.387], [3.52, 2.395, 15.675], [1.93, 0.264, 15.639], [3.028, 4.952, 11.341], [9.932, 2.954, 18.435], [6.119, 7.586, 19.232], [2.861, 4.228, 15.427], [9.409, 4.348, 13.355], [10.439, 10.12, 15.426], [0.427, 8.629, 14.338], [6.542, 0.857, 14.826], [6.997, 7.464, 17.425], [1.96, 9.316, 18.737], [6.955, 1.234, 16.672], [8.61, 3.742, 15.908], [9.924, 8.293, 18.012], [2.777, 3.723, 13.68], [6.728, 5.6, 14.888], [3.653, 7.215, 14.354], [8.358, 8.71, 17.468], [5.119, 9.077, 18.808], [5.07, 7.558, 20.735]]}, "run_times": ["melt and quench of 2 cells with the learned potential PET-MAD, 64 runs (169 atoms): 4,422 to 5,879 s each on 4 vCPUs (AMD EPYC).", "r²SCAN relaxation, 128 runs (169 atoms): 109 to 1,428 s each on 16 vCPUs (AMD EPYC, Intel Xeon).", "HSE06 single point, 4 runs (169 atoms): 686 to 1,022 s each on 16 vCPUs (AMD EPYC)."]}